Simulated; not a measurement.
{"material": "In(101) on Mo₂N(100) (anti-anatase structure)", "family": "metal films on conducting carbides and nitrides", "design": {"metal": "In(101)", "substrate": "Mo2N(100)"}, "interface": "In(101) on Mo₂N(100) (anti-anatase structure)", "metal_structure": "body-centred tetragonal", "model": "A clean film on a clean face, at 0 K. It is strained to a common cell with at least six of its atoms to a layer, and never to a smaller one or a multiple of that, even where the two lattices match, so it usually meets the face at many different sites. The work of adhesion is the work to part them, or twice the metal's surface energy if that is less. The contact angle follows from it by the Young–Dupré equation.", "method": "r²SCAN+rVV10 with PAW at 450 eV, in the DFT code. The learned potential PET-MAD searched for the face's reconstruction and the film's placing, and DFT relaxed the lowest that it found, with the ceramic's lower half held and the film's outer layers rigid. There is no dipole correction. Each material's crystal and surface energy, and an insulator's band edges, were calculated once beforehand, and aren't among this design's timed runs.", "check_against_measurements": {"summary": "The work of adhesion was compared with published wetting, mostly read at second hand (Samsonov 1980, Xiao 1996, Nicholas 1998, Frage 2002, and others). Nearly all is of liquid drops, whose works were divided by 0.78, the median ratio of the liquids' measured tensions to the calculated surface energies. Only six pairs on these crystals were scored, too few for a verdict. Changes between Ag, Cu, Co and Ni on TiN were 0.89 J/m² off, against 1.68 for predicting none. The one change of substrate was 2.7 J/m² off, against a single doubtful angle for Co on ZrN, so the least change is supported only for a change of metal. On TiN and TiC, Ag, Cu, Co and Sn came out 0.5 to 1.2 J/m² too high. Pairs that reacted in the laboratory or were disputed were left out, though some are allowed here, such as Co on TiC. The angle was not scored, and the height is unchecked. Those six are all on the rock salt structure. Two that were found later, Cu on Mo₂C and Ag on Ti₂SnC, were missed by 0.1 and 0.2 J/m². The second was calculated to wet fully, so its value is just twice silver's surface energy. The other structures are unchecked, as are films of Sb, Bi and compounds.", "properties": {"work of adhesion": {"bar": "missed, with an error in a change of 1.30 J/m² where at most 0.45 was allowed, on 4 independent changes where 8 were needed", "least_change_taken_as_resolved": "1.5 J/m²"}}}, "work_of_adhesion_J_per_m2": 1.03, "work_to_part_J_per_m2": 2.14, "work_to_part_before_sides_relax_J_per_m2": 2.67, "work_to_part_by_PET_MAD_J_per_m2": 1.63, "given_back_as_sides_relax_J_per_m2": {"film": 0.2, "ceramic": 0.33}, "contact_angle_degrees": 0, "metal_surface_energy_J_per_m2": 0.52, "ceramic_surface_energy_mean_of_both_faces_J_per_m2": 2.39, "first_layer_above_highest_ceramic_atom_angstrom": 2.37, "first_layer_to_nearest_ceramic_atom": {"In–Mo": {"least_angstrom": 2.83, "mean_angstrom": 2.99, "film_atoms": 7, "film_atoms_near_the_least": 5, "near_means_within_angstrom": 0.35}, "In–N": {"least_angstrom": 2.56, "mean_angstrom": 3.17, "film_atoms": 7, "film_atoms_near_the_least": 2, "near_means_within_angstrom": 0.35}}, "in_the_top_angstrom_of_a_cell_of_the_bare_face": "2 N and 4 Mo", "area_angstrom2": 67.1, "film_principal_strains": [0.0275, -0.0173], "angle_as_laid_between_film_shortest_in_plane_bond_and_face_shortest_repeat_degrees": 20.4, "k_mesh": [4, 3, 1], "crystals": ["Mo₂N is indexed in I41/amd, with a = 4.248 Å, c = 7.903 Å, as DFT relaxed it. It started from the Crystallography Open Database's entry 1541975, which PET-MAD relaxed first."], "structure_relaxed_by_PET_MAD": {"cell_angstrom": [[-8.495, 0.0, 0.0], [-4.248, -7.903, 0.0], [0.0, 0.0, 28.176]], "elements": ["Mo", "Mo", "Mo", "Mo", "Mo", "Mo", "Mo", "Mo", "N", "N", "N", "N", "Mo", "Mo", "Mo", "Mo", "Mo", "Mo", "Mo", "Mo", "N", "N", "N", "N", "Mo", "Mo", "Mo", "Mo", "Mo", "Mo", "Mo", "Mo", "N", "N", "N", "N", "Mo", "Mo", "Mo", "Mo", "Mo", "Mo", "Mo", "Mo", "N", "N", "N", "N", "In", "In", "In", "In", "In", "In", "In", "In", "In", "In", "In", "In", "In", "In", "In", "In", "In", "In", "In", "In", "In", "In", "In", "In", "In", "In", "In", "In"], "positions_angstrom": [[-10.618, -7.889, 5.732], [-6.37, -7.889, 5.732], [-6.371, -3.764, 5.71], [-2.123, -3.764, 5.71], [-8.495, -5.934, 5.732], [-4.248, -5.934, 5.732], [-8.494, -2.157, 5.711], [-4.247, -2.157, 5.711], [-6.372, -5.799, 5.5], [-10.62, -5.799, 5.5], [-4.247, -0.123, 5.5], [-8.495, -0.123, 5.5], [-8.496, -4.062, 7.729], [-4.248, -4.062, 7.729], [-8.496, -7.793, 7.729], [-4.248, -7.793, 7.729], [-6.372, -1.866, 7.729], [-2.124, -1.866, 7.729], [-6.372, -6.038, 7.729], [-10.619, -6.038, 7.729], [-8.496, -1.976, 7.729], [-4.248, -1.976, 7.729], [-6.372, -3.952, 7.729], [-2.124, -3.952, 7.729], [-6.376, -0.188, 9.903], [-2.122, -0.187, 9.917], [-6.36, -3.888, 9.955], [-2.133, -3.889, 9.959], [-8.489, -5.732, 9.901], [-4.249, -5.728, 9.919], [-8.504, -2.028, 9.961], [-4.239, -2.032, 9.97], [-6.37, -6.0, 9.871], [-10.618, -6.0, 9.872], [-4.253, 0.08, 9.873], [-0.005, 0.085, 9.866], [-8.492, -4.117, 11.924], [-4.244, -4.087, 11.984], [-8.497, -7.852, 11.953], [-4.25, -7.871, 11.951], [-6.376, -1.822, 11.935], [-2.129, -1.844, 11.975], [-6.368, -5.971, 11.961], [-10.621, -5.984, 11.952], [-8.498, -2.039, 12.022], [-4.262, -2.012, 12.044], [-6.376, -3.902, 12.017], [-10.606, -3.922, 12.028], [-8.638, -5.73, 14.209], [-12.642, -6.026, 14.183], [-15.048, -7.879, 14.187], [-12.866, -9.953, 14.561], [-18.938, -8.068, 14.212], [-15.73, -11.08, 14.661], [-14.668, -3.776, 14.545], [-15.356, -7.433, 17.14], [-9.896, -8.488, 17.147], [-12.919, -9.616, 17.493], [-19.075, -12.024, 17.486], [-16.03, -10.728, 17.516], [-13.592, -13.042, 17.091], [-12.326, -6.24, 17.181], [-15.994, -5.588, 19.977], [-10.532, -6.717, 19.977], [-13.566, -7.846, 19.977], [-11.139, -10.104, 19.977], [-16.6, -8.975, 19.977], [-14.173, -11.233, 19.977], [-17.207, -12.362, 19.977], [-17.148, -7.276, 22.676], [-11.687, -8.405, 22.676], [-14.721, -9.534, 22.676], [-12.294, -11.792, 22.676], [-17.755, -10.663, 22.676], [-15.328, -12.921, 22.676], [-14.114, -6.147, 22.676]]}, "structure_relaxed_by_DFT": {"cell_angstrom": [[-8.495, 0.0, 0.0], [-4.248, -7.903, 0.0], [0.0, 0.0, 28.176]], "elements": ["Mo", "Mo", "Mo", "Mo", "Mo", "Mo", "Mo", "Mo", "N", "N", "N", "N", "Mo", "Mo", "Mo", "Mo", "Mo", "Mo", "Mo", "Mo", "N", "N", "N", "N", "Mo", "Mo", "Mo", "Mo", "Mo", "Mo", "Mo", "Mo", "N", "N", "N", "N", "Mo", "Mo", "Mo", "Mo", "Mo", "Mo", "Mo", "Mo", "N", "N", "N", "N", "In", "In", "In", "In", "In", "In", "In", "In", "In", "In", "In", "In", "In", "In", "In", "In", "In", "In", "In", "In", "In", "In", "In", "In", "In", "In", "In", "In"], "positions_angstrom": [[-10.618, -7.889, 5.732], [-6.37, -7.889, 5.732], [-6.371, -3.764, 5.71], [-2.123, -3.764, 5.71], [-8.495, -5.934, 5.732], [-4.248, -5.934, 5.732], [-8.494, -2.157, 5.711], [-4.247, -2.157, 5.711], [-6.372, -5.799, 5.5], [-10.62, -5.799, 5.5], [-4.247, -0.123, 5.5], [-8.495, -0.123, 5.5], [-8.496, -4.062, 7.729], [-4.248, -4.062, 7.729], [-8.496, -7.793, 7.729], [-4.248, -7.793, 7.729], [-6.372, -1.866, 7.729], [-2.124, -1.866, 7.729], [-6.372, -6.038, 7.729], [-10.619, -6.038, 7.729], [-8.496, -1.976, 7.729], [-4.248, -1.976, 7.729], [-6.372, -3.952, 7.729], [-2.124, -3.952, 7.729], [-6.374, -0.155, 9.901], [-2.124, -0.163, 9.895], [-6.361, -3.872, 9.919], [-2.126, -3.848, 9.919], [-8.491, -5.772, 9.898], [-4.243, -5.765, 9.903], [-8.501, -2.058, 9.914], [-4.242, -2.075, 9.922], [-6.362, -5.973, 9.905], [-10.617, -5.958, 9.9], [-4.248, 0.035, 9.896], [-0.005, 0.045, 9.907], [-8.497, -4.085, 11.928], [-4.231, -4.036, 11.967], [-8.505, -7.741, 11.997], [-4.245, -7.838, 11.997], [-6.36, -1.845, 11.935], [-2.142, -1.876, 11.959], [-6.369, -5.991, 11.986], [-10.607, -6.066, 11.997], [-8.493, -2.004, 11.962], [-4.254, -1.931, 11.953], [-6.374, -3.925, 11.964], [-10.605, -3.978, 11.946], [-8.677, -5.628, 14.287], [-12.591, -6.001, 14.2], [-15.062, -7.855, 14.197], [-12.874, -9.967, 14.513], [-18.869, -8.13, 14.264], [-15.777, -10.988, 14.611], [-14.613, -3.717, 14.526], [-15.376, -7.555, 17.124], [-9.958, -8.542, 17.177], [-12.97, -9.753, 17.414], [-19.096, -12.062, 17.389], [-16.07, -10.808, 17.432], [-13.602, -13.14, 17.158], [-12.398, -6.291, 17.144], [-15.99, -5.555, 19.884], [-10.528, -6.684, 19.884], [-13.562, -7.814, 19.884], [-11.135, -10.072, 19.884], [-16.596, -8.942, 19.884], [-14.169, -11.201, 19.884], [-17.203, -12.33, 19.884], [-17.144, -7.244, 22.583], [-11.683, -8.373, 22.583], [-14.717, -9.502, 22.583], [-12.29, -11.76, 22.583], [-17.751, -10.631, 22.583], [-15.324, -12.889, 22.583], [-14.11, -6.114, 22.583]]}, "work_of_adhesion_is_capped": "The calculated work to part is larger than the metal's own work of cohesion, so the work of adhesion is the latter. The work to part is the interface's, and a margin of under about 0.1 J/m² doesn't settle which would break first.", "run_times": ["search of a film's placings with PET-MAD (76 atoms): 56 s on 16 vCPUs (Intel Xeon).", "r²SCAN+rVV10 relaxation of a slab, 5 runs (28 to 76 atoms): 96 to 381 s each on 16 vCPUs (AMD EPYC, Intel Xeon)."]}